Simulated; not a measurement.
{"formula": "Ba2AgAl3Sn4", "space_group": "P-4m2", "property": "optical response and colour of a metal", "method": {"name": "r²SCAN", "program": "dft", "known_error": "In our tests on 21 metals, its reflectance near 633 nm missed the measured one by 4 percentage points in the median, but by 19 to 28 in copper, TiN and AuAl₂, and in an earlier test by 38 in VN."}, "notes": ["The spectrum is that of independent particles, without local fields or spin–orbit coupling. The free electrons' damping isn't calculated, but taken as 0.1 eV. The transitions between bands are smeared by 0.1 eV, and their lifetimes, which would smooth peaks and dips, are left out.", "A reflectance is a flat surface's at normal incidence, and the colour is that of its mirror reflection in daylight. They and ε are means over polarisations. The film is free-standing and has that mean ε, and the sunlight is AM1.5G. The sphere is far smaller than the wavelength, and a value for a range is a mean over photon energy.", "The lowest plasmon is taken as the first energy at which ε₁ rises through zero with an ε₂ under 2, or under 5 if that zero is sharp. The strongest peak of energy loss can lie far higher. Over 8 eV ε₁ often grazes zero, so the plasmon can be many eV wide, and another zero could have counted. Its energy hasn't been tested against measurement."], "values": {"unscreened_plasma_energy_of_free_electrons_eV": 4.35, "least_unscreened_plasma_energy_over_polarisations_eV": 1.39, "polarisation_of_plasmon_and_onset": "across c", "lowest_plasmon_eV": 11.58, "interband_onset_eV": null, "reflectance_percent": {"450 nm": 58, "550 nm": 56, "633 nm": 55, "650 nm": 55}, "permittivity_at_633_nm": {"ε1": 4.1, "ε2": 25}, "interband_ε2": {"0.5 eV": 35, "0.75 eV": 23, "1 eV": 14, "1.25 eV": 12, "1.5 eV": 20, "2 eV": 25, "3 eV": 18, "5 eV": 4.9}, "colour_CIELAB": {"L*": 80, "a*": 0, "b*": -1, "C*": 1}, "sunlight_absorbed_by_an_opaque_piece_percent": 41, "daylight_through_a_10_nm_film_percent": 19, "width_of_hyperbolic_range_eV": 0.37, "absorption_of_a_small_sphere_in_water_um2_per_um3": {"400 to 700 nm": 12, "700 to 1350 nm": 5.3}, "mean_interband_ε2_from_800_to_2500_nm": 19}, "structure": {"cell": {"a": 4.979, "c": 10.976}, "sites": [["Ba", "2g", 0, 0.5, 0.2439], ["Ag", "1a", 0, 0, 0], ["Al", "1b", 0.5, 0.5, 0], ["Al", "2g", 0, 0.5, 0.6231], ["Sn", "1c", 0.5, 0.5, 0.5], ["Sn", "1d", 0, 0, 0.5], ["Sn", "2g", 0, 0.5, 0.8707]], "relaxed_in": "r²SCAN", "starting_structure": "a calculated one from the Alexandria database"}, "ground_state": {"method": "r²SCAN", "program": "dft", "energy_above_hull_meV_per_atom": 41, "magnetic_order": "none"}, "notes_on_the_results": {"notes": ["The free electrons' plasma energy is 4.35 eV (5.2 across c and 1.4 along c). The plasmon is given for light polarised across c, where the crystal conducts best. That polarisation's ε₁ first rises through zero at 1.42 eV, but with an ε₂ of 17 that is too damped to count as a plasmon. The lowest zero that is sharp, or has little loss, is the plasmon at 11.58 eV.", "Up to 8 eV, the mean ε₂ of the transitions between bands has a local peak of 25 at 2.0 eV. For light polarised across c, the ε₂ of the transitions between bands is already over 1 at 0.3 eV, the lowest energy that is looked at, so no onset is given. A clear window, in which it stays under 1 just above the plasmon, is looked for only where the plasmon lies under 5 eV.", "At 633 nm, depending on the polarisation, it reflects 54% across c and 58% along c, a contrast of 5 points by the unrounded values.", "The absorption of a small sphere of it in water has no strong, clear peak between 0.5 and 5 eV, but rises to 105 μm² per μm³ by 5 eV. The sphere's plasmon needs ε₁ near −3.5 and a small ε₂.", "From 0.74 eV to 1.11 eV the crystal is hyperbolic: ε₁ is negative for one polarisation and positive for another, and in both larger in size than ε₂. The loss matters least at 0.88 eV, where ε is −36 + 25i across c and 17 + 11i along c. Its lower end is set by the positive ε₁, and just beyond it ε is 14 + 15i along c. Its upper end is set by the negative ε₁, and just beyond it ε is −15 + 15i across c."]}, "run_times": {"this_property": ["r²SCAN single point with independent-particle optics (10 atoms, 216 k-points, 139 bands, k·p interpolation between the k-points): 1.7 min on 4 vCPUs (AMD EPYC)."]}}